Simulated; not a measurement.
{"material": "amorphous Si₄O₅N₂", "defect": "La in place of Si", "method": "These results are calculated by density functional theory, in the hybrid HSE06 unless a key names another functional. The film is modelled by 6 periodic cells, with no surface, which were chosen from 32 for a low energy, a wide gap and few dangling bonds. First learned NEP potentials quenched them from the melt at about 4 K/ps and a chosen density, with springs against gas molecules, and the learned PET-MAD-S 1.6 annealed those. r²SCAN then aged each by keeping whichever of over 100 local disturbances lowered it, and r²SCAN+rVV10 relaxed it to zero stress. Plain r²SCAN then relaxed its atoms once more. Each site is a random Si atom of a cell. The film only relaxes about the defect, and isn't melted or annealed with it, so an impurity that was there during growth may be bonded otherwise. Our plane-wave PAW DFT code relaxed each charge at fixed volume and spin, first in r²SCAN (500 eV) from distorted starts and from the neighbouring charges' structures, and then in HSE06 (450 eV) from the best of those, at the k-point (¼, ¼, ¼), with Γ too for the band edges. Spin–orbit coupling and zero-point motion are left out. Charged cells have Kumagai and Oba's correction, and vertical levels that of Gake et al., both in our own code, with the film's dielectric constants from perturbation theory in r²SCAN, at Γ in one to three of its cells.", "known_error": "In our tests, mostly on vacancies, H and main-group guests in oxides and nitrides, a site's thermodynamic level in HSE06 moved by 0.05 eV in VASP at the same structures (root mean square), by 0.2 in a cell four times as large, and by 0.2 with 60% more starts, which moved a mean of six sites by 0.1. Most hardly moved, and a few by 1 eV or more. Those starts moved HSE06's vertical levels by 0.4 eV, and formation energies in both HSE06 and r²SCAN by 0.2, apart from two sites in Si₃N₄. Where we compared them, HSE06's gaps of such cells lay from about 1.5 eV under measured ones (SiO₂ and AlN) to about 1 over (Nb₂O₅), so whether a level near an edge is in a real film's gap isn't settled.", "check_against_measurements": "We found no measured level of an identified defect in an amorphous nitride. In HSE06, eleven vertical levels in amorphous oxides were 0.9 eV from measured absorption, photoemission and detrapping energies (root mean square), which misses our bar of 0.6, though an absorption also has the attraction that these leave out. The error in a change was 1.2 eV, against 2.1 for predicting none. HSE06's thermodynamic levels in two silicate glasses failed against redox potentials in melts: under 80% of pairs were in order, and changes were worse than predicting none. A melt compensates each charge and these cells don't, and the errors follow the defect's charge, by about 1 eV for each unit.", "warnings": ["Some of these results are doubtful; see the notes after them."], "definitions": "A level is the Fermi level at which two relaxed charges are equal in energy, whatever barrier lies between them. A vertical level keeps the atoms of its first charge, and has no attraction between electron and hole. Each method's edges are its own highest filled and lowest empty levels of the same cell with nothing added. They can be tail states, and they and the film's own traps can lie on the miscoordinated atoms that a fast quench leaves. U is the level at which a charge gains an electron less that at which it loses one. It is given only at sites where every carrier is on or beside the defect, and the spin on the La changes in both steps with no bond between anions made or broken, so its mean needn't be the difference of the mean levels. A carrier counts as spread if under about half of it lies in a sphere of 15 atoms' volume. So small a cell can't hold a shallow, hydrogen-like state. A state with no unpaired electron is spin-restricted. Each method has its own state of each charge, which is the lowest that it found, except that one with a spread carrier has to be 0.7 eV lower to count, and one with a carrier trapped elsewhere 0.5 eV. Charges that weren't tried can be lower, as the film itself can trap further carriers. A bond is any contact within 0.45 Å of the covalent radii's sum that no third atom bridges at over 80°. Formation energies have the Fermi level at the method's own valence edge, and exchange atoms with double hcp La and Si. They leave out what the glass itself gained, where undoing the defect shows a gain. If the La held all the change, its formal valence would be the charge plus 4. An atom's spin or share is that in its Voronoi cell.", "charges_tried": ["0", "−1"], "site": "3 of 6", "place_angstrom": [5.88, 8.44, 5.6], "bonds_of_the_Si_that_was_there_in_r2scan": "O at 1.60, O at 1.64, O at 1.64, N at 1.71 Å", "the_host_cells_atoms_by_number_of_bonds_in_r2scan": {"N": {"2": 1, "3": 19}, "O": {"2": 49, "3": 1}, "Si": {"4": 40}}, "structure_before_relaxing_made_from_the_r2scan_host": {"lattice_angstrom": [[11.6, 0.267, -0.137], [0.267, 11.379, 0.111], [-0.137, 0.111, 11.269]], "positions_angstrom": {"N1": [10.66, 8.31, 9.76], "N2": [6.32, 10.65, 8.86], "N3": [9.03, 11.58, 1.66], "N4": [0.38, 2.73, 5.43], "N5": [5.75, 4.04, 0.46], "N6": [9.39, 2.13, 3.01], "N7": [0.46, 5.58, 5.05], "N8": [8.71, 9.1, 3.46], "N9": [8.63, 5.84, 7.69], "N10": [0.14, 0.65, 1.58], "N11": [6.67, 2.21, 2.33], "N12": [10.75, 4.31, 6.97], "N13": [6.75, 9.85, 6.01], "N14": [4.08, 11.04, 10.7], "N15": [3.14, 1.03, 8.37], "N16": [11.04, 7.17, 7.24], "N17": [11.23, 8.55, 4.75], "N18": [7.51, 11.49, 4.0], "N19": [1.23, 5.93, 2.29], "N20": [3.11, 2.29, 5.88], "O21": [8.53, 3.52, 9.01], "O22": [10.58, 6.41, 0.52], "O23": [11.06, 1.41, 7.45], "O24": [10.73, 4.4, 2.2], "O25": [3.9, 9.74, 8.29], "O26": [10.17, 6.84, 2.97], "O27": [8.75, 8.47, 7.62], "O28": [2.94, 11.08, 1.73], "O29": [3.9, 3.63, 8.17], "O30": [2.16, 3.85, 3.79], "O31": [10.66, 10.77, 3.22], "O32": [3.96, 5.94, 7.03], "O33": [4.07, 2.56, 1.99], "O34": [8.33, 3.08, 0.31], "O35": [1.47, 10.13, 3.6], "O36": [3.3, 7.2, 0.8], "O37": [1.34, 1.04, 10.48], "O38": [1.55, 10.59, 7.69], "O39": [4.62, 1.1, 4.02], "O40": [4.81, 9.13, 1.45], "O41": [5.85, 6.69, 0.59], "O42": [3.05, 4.59, 0.67], "O43": [1.83, 1.27, 3.64], "O44": [1.87, 7.54, 6.35], "O45": [5.56, 0.97, 6.52], "O46": [10.76, 10.06, 7.71], "O47": [6.25, 8.66, 4.02], "O48": [3.63, 11.07, 6.06], "O49": [3.56, 2.44, 10.71], "O50": [9.65, 4.41, 4.5], "O51": [1.16, 6.38, 10.83], "O52": [8.02, 4.45, 2.36], "O53": [11.61, 11.2, 5.51], "O54": [8.81, 10.16, 10.03], "O55": [7.75, 1.23, 9.98], "O56": [11.31, 10.87, 10.62], "O57": [6.25, 4.62, 7.84], "O58": [5.22, 0.18, 1.65], "O59": [1.4, 2.96, 7.97], "O60": [4.95, 8.57, 10.26], "O61": [7.26, 5.57, 10.06], "O62": [10.77, 5.58, 9.39], "O63": [6.6, 7.23, 6.44], "O64": [3.04, 6.22, 4.48], "O65": [4.67, 5.67, 9.63], "O66": [4.3, 8.2, 5.75], "O67": [10.1, 9.19, 1.02], "O68": [8.22, 11.56, 7.68], "O69": [10.29, 2.01, 10.48], "O70": [8.93, 7.15, 5.3], "Si71": [2.94, 1.07, 10.08], "Si72": [4.12, 3.39, 0.61], "Si73": [5.16, 1.51, 2.57], "Si74": [10.22, 0.91, 2.2], "Si75": [3.32, 6.95, 5.93], "Si76": [3.11, 10.95, 7.59], "Si77": [11.1, 5.98, 1.97], "Si78": [7.33, 9.91, 4.32], "Si79": [1.48, 0.11, 2.59], "Si80": [4.7, 5.01, 8.13], "Si81": [7.89, 1.13, 2.8], "Si82": [7.65, 4.85, 8.64], "Si83": [8.73, 2.47, 10.25], "Si84": [4.25, 1.02, 5.56], "Si85": [11.66, 11.25, 7.12], "Si86": [5.82, 5.58, 10.8], "Si87": [10.34, 5.67, 7.84], "Si88": [4.74, 7.85, 0.46], "Si89": [10.32, 8.54, 8.07], "Si90": [9.41, 10.02, 2.23], "Si91": [8.19, 7.19, 6.76], "Si92": [10.2, 9.68, 10.7], "Si93": [9.71, 7.88, 4.1], "Si94": [9.41, 3.85, 3.0], "Si95": [1.88, 2.52, 4.67], "Si96": [2.24, 5.98, 0.85], "Si97": [0.07, 2.6, 7.14], "Si98": [2.92, 2.53, 7.57], "Si99": [11.06, 4.46, 5.28], "Si100": [11.49, 0.99, 10.96], "Si101": [11.18, 6.78, 10.39], "Si102": [7.14, 3.5, 1.34], "Si103": [1.76, 5.41, 3.88], "Si104": [6.72, 11.09, 7.17], "Si105": [0.36, 7.08, 5.94], "Si106": [4.88, 10.02, 9.55], "Si107": [7.88, 11.23, 9.26], "Si108": [11.73, 10.12, 4.33], "Si109": [4.36, 10.63, 1.11], "La110": [5.88, 8.44, 5.6]}}, "gap_in_hse06_ev": 5.06, "gap_in_r2scan_ev": 4.09, "levels": [{"charges": "0/−1", "above_valence_edge_in_hse06_ev": 1.43, "below_conduction_edge_in_hse06_ev": 3.63, "above_valence_edge_in_r2scan_ev": 0.91, "notes_on_hse06": ["Here the spin changes on the atoms beside the La, and hardly on the La itself."]}], "vertical_levels": [{"from_charge": "0", "to_charge": "−1", "above_valence_edge_in_hse06_ev": 3.02, "below_conduction_edge_in_hse06_ev": 2.05}, {"from_charge": "−1", "to_charge": "0", "above_valence_edge_in_hse06_ev": 0.16, "below_conduction_edge_in_hse06_ev": 4.9}], "states_in_hse06": [{"charge": "0", "unpaired_electrons": 1, "carriers": "on or beside the defect", "lowest_of_the_charges_tried_at_fermi_levels": "below 1.43 eV", "formation_energy_in_r2scan_ev": 1.86, "bonds_of_the_added_La": "O at 2.17, O at 2.21, O at 2.33, N at 2.46, O at 2.65, O at 2.72, O at 2.98 Å", "atoms_with_most_spin": [{"atom": "N13", "spin": 0.59, "from_the_added_atom_angstrom": 2.5, "bonds": "Si at 1.70, Si at 1.74, La at 2.46 Å"}, {"atom": "O47", "spin": 0.35, "from_the_added_atom_angstrom": 2.3, "bonds": "Si at 1.61, La at 2.33 Å"}], "unpaired_electrons_tried_in_either_method": [1], "starts": {"HSE06": 3, "r²SCAN": 9}, "largest_force_ev_per_angstrom": 0.034, "relaxed_positions_of_atoms_that_moved_over_0.15_angstrom": {"N4": [0.26, 2.55, 5.46], "N6": [9.44, 2.18, 2.85], "N7": [0.27, 5.39, 4.93], "N8": [8.56, 9.15, 3.49], "N13": [7.22, 10.01, 6.15], "N17": [11.11, 8.45, 4.75], "N18": [7.83, 11.78, 4.22], "O26": [10.0, 6.91, 2.94], "O29": [3.85, 3.71, 8.01], "O30": [1.66, 3.44, 3.49], "O32": [4.07, 6.01, 6.88], "O35": [1.39, 9.88, 3.52], "O39": [4.71, 1.27, 4.04], "O43": [1.81, 0.93, 3.77], "O44": [1.88, 7.22, 6.03], "O46": [10.89, 9.97, 7.7], "O47": [5.91, 9.73, 4.27], "O48": [3.81, 11.07, 6.1], "O50": [9.51, 4.27, 4.52], "O55": [7.74, 1.24, 10.18], "O63": [6.59, 7.21, 6.98], "O64": [2.92, 5.28, 4.51], "O66": [4.11, 7.53, 4.71], "O68": [8.32, 11.8, 7.85], "O70": [8.74, 7.16, 5.34], "Si75": [3.27, 6.48, 5.52], "Si78": [7.43, 10.23, 4.44], "Si79": [1.45, -0.1, 2.59], "Si93": [9.53, 7.89, 4.14], "Si95": [1.71, 2.29, 4.64], "Si99": [10.93, 4.3, 5.29], "Si103": [1.52, 5.03, 3.75], "Si104": [6.91, 11.32, 7.19], "Si105": [0.3, 6.9, 5.81], "La110": [5.15, 8.7, 6.21]}}, {"charge": "−1", "unpaired_electrons": 0, "lowest_of_the_charges_tried_at_fermi_levels": "above 1.43 eV", "formation_energy_in_r2scan_ev": 2.77, "correction_included_in_hse06_ev": 0.11, "bonds_of_the_added_La": "O at 2.19, O at 2.24, O at 2.25, N at 2.47, O at 2.70, O at 2.75, O at 3.15 Å", "other_minima": [{"uncorrected_energy_over_this_in_hse06_ev": 0.08, "unpaired_electrons": 0}], "unpaired_electrons_tried_in_either_method": [0], "starts": {"HSE06": 2, "r²SCAN": 7}, "largest_force_ev_per_angstrom": 0.009, "relaxed_positions_of_atoms_that_moved_over_0.15_angstrom": {"N4": [0.25, 2.58, 5.48], "N7": [0.23, 5.41, 4.94], "N8": [8.61, 9.24, 3.47], "N11": [6.77, 2.25, 2.05], "N13": [7.25, 10.23, 5.99], "N18": [7.23, 11.76, 3.67], "O24": [10.63, 4.51, 2.26], "O26": [10.0, 6.94, 2.97], "O29": [3.79, 3.76, 8.06], "O30": [1.66, 3.46, 3.51], "O32": [4.06, 6.04, 6.89], "O33": [4.28, 2.47, 2.05], "O34": [8.46, 3.3, 0.26], "O35": [1.42, 9.9, 3.48], "O42": [3.08, 4.55, 0.86], "O43": [1.75, 0.94, 3.81], "O44": [1.82, 7.21, 6.12], "O45": [5.61, 1.17, 6.55], "O46": [10.89, 9.96, 7.7], "O47": [5.94, 9.33, 3.95], "O48": [3.78, 11.11, 6.13], "O50": [9.48, 4.26, 4.56], "O51": [1.13, 6.22, 10.87], "O53": [11.75, 11.08, 5.51], "O55": [7.76, 1.27, 10.21], "O63": [6.56, 7.29, 6.95], "O64": [2.88, 5.29, 4.59], "O66": [3.95, 7.59, 4.7], "O68": [8.32, 11.91, 7.87], "O70": [8.74, 7.25, 5.34], "Si73": [5.45, 1.34, 2.67], "Si75": [3.22, 6.53, 5.57], "Si77": [10.99, 6.08, 2.02], "Si78": [7.22, 10.19, 4.29], "Si79": [1.48, -0.06, 2.59], "Si81": [7.96, 1.22, 2.59], "Si91": [8.11, 7.24, 6.88], "Si93": [9.53, 7.96, 4.14], "Si95": [1.72, 2.31, 4.66], "Si99": [10.91, 4.31, 5.31], "Si102": [7.17, 3.62, 1.22], "Si103": [1.52, 5.04, 3.79], "Si104": [6.95, 11.36, 7.14], "Si105": [0.27, 6.92, 5.84], "Si107": [7.93, 11.35, 9.37], "La110": [5.21, 8.83, 6.0]}}], "notes_on_the_results": {"warnings": ["HSE06 often shares a hole between two O in silica, as at five of our six sites of Al there, where spin resonance finds it on one."]}}